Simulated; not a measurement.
{"material": "amorphous Hf₅₁Si₃₇Al₁₂ oxide", "family": "amorphous high-κ oxides", "design": {"base": "Hf", "second": "Al", "second_percent": 12, "third": "Si", "third_percent": 37, "fourth": null, "fourth_percent": 0, "nitrogen": 0}, "nominal_atomic_percent": {"Al": 4.08, "Hf": 17.35, "O": 65.99, "Si": 12.59}, "method": "One cell of this glass, which learned potentials quenched from the melt and DFT then relaxed. One cell's values scatter about the glass's. Springs kept the hot anions from pairing. So fast a quench leaves more disorder than a real glass has, and the composition may really crystallise or unmix. VASP then calculated the cells in r²SCAN+rVV10 at one k-point, without spin. A cell counts as relaxed if no force is over 0.15 eV/Å. A learned potential proposes how the ions follow a strain or a field, and directions in which it slides are pinned. That can leave one cell's modulus a fifth too high. The moduli are Voigt's averages, an upper bound. Neighbours are counted within 1.32 times the cation's usual distance to its three nearest anions, and their means are over the cations. The mean bond length averages each kind of bond's median. The formation energy is from the elements' crystals and molecules, whose runs had their own cutoff and k-meshes, with no correction. The electrons' responses are plain r²SCAN's. The spectrum is of independent electrons on a finer mesh, with the empty bands raised by HSE06's shift. Tauc's line is fitted where α is 30,000 to 200,000 per cm, and no gap is given where it ends well below the cells' lowest transitions. The index is at 633 nm, from ε∞ in a finite field, with that spectrum's dispersion.", "check_against_measurements": {"summary": "Against measurements on dense films and bulk glasses of oxides and oxynitrides, this method's mean error, and its root-mean-square error in a change, were: density 1% low and 5% (45 cases); Young's modulus 18% low and 21% (29 cases); index 1% high and 3% (34 cases); dielectric constant κ 3% low and 37% (76 cases); Tauc gap 13% low and 23% (31 cases, and 1 with no value). Over amorphous materials of all sorts, they were 1% high and 2% for 50 bond lengths, and 1% high and 13% for 53 coordination numbers. No formation energy or thermal conductivity was compared.", "properties": {"density": {"bar": "met", "least_change_taken_as_resolved": "12%"}, "Young's modulus": {"bar": "missed, with an error in a change of 21% (23% among films), against a bar of 11% and 64% for predicting no change", "least_change_taken_as_resolved": "26%"}, "refractive index": {"bar": "missed, with an error in a change of 4.1% among films, against a bar of 3.5% and 19% for predicting no change", "least_change_taken_as_resolved": "7%"}, "dielectric constant κ": {"bar": "missed, with an error in a change of 37% (45% among films), against a bar of 15% and 90% for predicting no change", "least_change_taken_as_resolved": "57%"}, "Tauc gap": {"bar": "missed, with an error in a change of 23%, against a bar of 9% and 39% for predicting no change", "least_change_taken_as_resolved": "26%"}, "mean bond length": {"bar": "missed, with an error in a change of 2.7% among films, against a bar of 2% and 22% for predicting no change", "least_change_taken_as_resolved": "4%"}, "mean coordination number": {"bar": "missed, with an error in a change of 13% (15% among films), against a bar of 10% and 69% for predicting no change", "least_change_taken_as_resolved": "17%"}}}, "atoms_in_the_cell": {"Al": 4, "Hf": 17, "O": 66, "Si": 13}, "density_g_per_cm3": 5.904, "youngs_modulus_gpa": 101.158, "mean_coordination": 5.088, "mean_bond_length_angstrom": 1.921, "formation_energy_ev_per_atom": -3.335, "static_dielectric_constant": 11.551, "refractive_index": 1.811, "tauc_gap_ev": 6.088, "bulk_modulus_gpa": 78.283, "shear_modulus_gpa": 39.372, "electronic_dielectric_constant": 3.21, "hse06_gap_between_levels_at_gamma_ev": 5.719, "failures": [], "structure_from_the_learned_potential": {"cubic_cell_side_angstrom": 10.88, "positions_angstrom": {"Al": [[1.355, 3.002, 3.416], [5.354, 2.211, 6.253], [6.253, 1.011, 3.713], [4.178, 4.644, 7.26]], "Hf": [[10.147, 9.168, 6.259], [9.049, 2.002, 1.859], [1.783, 6.796, 6.692], [2.532, 9.536, 1.486], [3.271, 1.755, 10.14], [2.036, 6.168, 3.175], [6.405, 7.264, 10.546], [8.872, 4.729, 10.311], [7.131, 4.262, 2.635], [1.802, 9.237, 8.981], [0.126, 10.802, 3.634], [2.851, 6.597, 10.582], [9.791, 3.67, 4.981], [5.906, 0.08, 0.148], [9.387, 9.823, 0.907], [1.896, 2.921, 6.682], [5.531, 4.048, 10.523]], "O": [[1.638, 0.149, 10.197], [9.225, 0.109, 2.682], [10.625, 9.011, 10.071], [6.021, 3.96, 6.781], [1.393, 5.219, 10.554], [8.428, 10.232, 5.842], [2.49, 2.069, 8.347], [2.229, 7.262, 1.554], [5.967, 10.582, 2.626], [4.626, 1.237, 4.424], [10.643, 1.282, 8.773], [2.326, 10.833, 3.258], [5.301, 8.98, 6.841], [4.414, 4.28, 8.952], [5.635, 7.449, 8.815], [9.163, 3.509, 8.882], [1.296, 2.514, 10.746], [4.737, 6.049, 0.192], [8.45, 1.524, 7.385], [2.02, 1.857, 4.86], [1.452, 4.194, 2.07], [8.502, 4.636, 6.072], [10.192, 3.786, 0.675], [8.716, 8.38, 2.044], [3.464, 3.535, 0.429], [2.227, 7.194, 8.74], [0.879, 4.102, 4.702], [9.266, 1.77, 4.912], [0.212, 10.782, 5.607], [3.933, 8.853, 2.745], [4.154, 6.431, 6.88], [10.685, 2.958, 6.841], [6.404, 8.043, 3.361], [5.381, 3.651, 1.8], [0.528, 9.73, 1.82], [6.674, 6.557, 6.506], [2.375, 7.068, 4.853], [7.349, 6.175, 1.754], [1.083, 8.729, 7.169], [10.365, 8.755, 4.239], [7.679, 3.512, 0.651], [10.671, 6.872, 5.844], [8.149, 8.448, 10.353], [2.92, 8.663, 10.582], [3.368, 10.122, 8.243], [3.618, 4.947, 3.035], [5.142, 0.84, 7.268], [10.167, 0.934, 0.413], [5.778, 8.84, 0.87], [6.997, 5.395, 9.931], [3.055, 2.393, 2.727], [6.497, 4.838, 4.393], [7.197, 2.121, 2.8], [2.192, 4.836, 7.159], [9.051, 3.822, 3.106], [0.114, 1.909, 2.877], [3.814, 0.226, 0.657], [8.584, 6.788, 4.117], [7.822, 0.296, 0.559], [6.804, 1.436, 5.365], [5.332, 1.952, 10.267], [9.243, 8.422, 7.896], [9.674, 6.455, 9.733], [0.054, 6.3, 3.181], [5.799, 10.189, 9.255], [3.861, 3.192, 6.21]], "Si": [[6.942, 5.042, 5.946], [0.416, 1.199, 10.228], [0.906, 3.997, 0.555], [3.128, 1.187, 3.889], [3.785, 3.725, 2.033], [8.287, 0.925, 5.887], [10.181, 7.133, 4.29], [4.943, 10.252, 7.862], [5.483, 9.035, 2.491], [9.445, 8.027, 9.415], [7.778, 7.365, 2.825], [9.702, 2.33, 7.973], [5.452, 7.389, 7.206]]}}, "structure_relaxed_by_dft": {"cubic_cell_side_angstrom": 10.868, "positions_angstrom": {"Al": [[1.364, 2.991, 3.399], [5.359, 2.217, 6.248], [6.244, 1.015, 3.706], [4.16, 4.643, 7.247]], "Hf": [[10.133, 9.152, 6.249], [9.035, 2.0, 1.852], [1.785, 6.787, 6.691], [2.513, 9.502, 1.495], [3.268, 1.728, 10.129], [2.022, 6.132, 3.183], [6.39, 7.253, 10.541], [8.874, 4.743, 10.309], [7.128, 4.266, 2.628], [1.797, 9.218, 8.981], [0.118, 10.796, 3.637], [2.858, 6.577, 10.573], [9.803, 3.689, 4.96], [5.899, 0.075, 0.158], [9.375, 9.81, 0.908], [1.898, 2.911, 6.671], [5.537, 4.036, 10.505]], "O": [[1.633, 0.143, 10.18], [9.21, 0.109, 2.682], [10.622, 9.014, 10.047], [6.014, 3.955, 6.77], [1.396, 5.2, 10.519], [8.421, 10.226, 5.816], [2.482, 2.067, 8.338], [2.22, 7.234, 1.556], [5.949, 10.574, 2.619], [4.622, 1.234, 4.427], [10.627, 1.297, 8.76], [2.315, 10.808, 3.257], [5.287, 8.974, 6.837], [4.415, 4.294, 8.938], [5.588, 7.426, 8.813], [9.159, 3.524, 8.875], [1.302, 2.501, 10.739], [4.741, 6.036, 0.22], [8.441, 1.538, 7.366], [2.008, 1.85, 4.848], [1.46, 4.183, 2.057], [8.496, 4.626, 6.056], [10.18, 3.774, 0.677], [8.691, 8.386, 2.06], [3.47, 3.525, 0.419], [2.24, 7.184, 8.729], [0.915, 4.123, 4.669], [9.274, 1.78, 4.891], [0.212, 10.771, 5.622], [3.913, 8.837, 2.758], [4.138, 6.425, 6.854], [10.675, 2.975, 6.818], [6.38, 8.03, 3.374], [5.385, 3.636, 1.795], [0.512, 9.723, 1.816], [6.666, 6.553, 6.509], [2.354, 7.068, 4.84], [7.339, 6.179, 1.748], [1.075, 8.714, 7.17], [10.364, 8.747, 4.227], [7.673, 3.522, 0.652], [10.655, 6.848, 5.835], [8.144, 8.434, 10.357], [2.915, 8.641, 10.58], [3.373, 10.127, 8.264], [3.616, 4.926, 3.037], [5.153, 0.846, 7.267], [10.151, 0.931, 0.413], [5.762, 8.823, 0.878], [7.0, 5.399, 9.925], [3.055, 2.377, 2.718], [6.485, 4.852, 4.383], [7.189, 2.124, 2.795], [2.183, 4.828, 7.148], [9.038, 3.825, 3.1], [0.117, 1.907, 2.862], [3.804, 0.211, 0.66], [8.566, 6.786, 4.125], [7.813, 0.301, 0.565], [6.801, 1.45, 5.353], [5.327, 1.939, 10.261], [9.216, 8.419, 7.885], [9.69, 6.458, 9.727], [0.034, 6.283, 3.16], [5.811, 10.158, 9.253], [3.856, 3.185, 6.196]], "Si": [[6.935, 5.041, 5.938], [0.412, 1.195, 10.216], [0.907, 3.987, 0.545], [3.125, 1.172, 3.886], [3.79, 3.708, 2.025], [8.284, 0.936, 5.866], [10.166, 7.123, 4.281], [4.946, 10.245, 7.864], [5.464, 9.023, 2.498], [9.436, 8.027, 9.406], [7.759, 7.363, 2.834], [9.691, 2.348, 7.956], [5.436, 7.383, 7.199]]}}, "run_times": ["melt and quench on the learned potential PET-MAD-S 1.6 (with VASP's single points, to correct its pressure), 6 runs (97 to 100 atoms): 5,259 to 11,950 s each on 4 vCPUs (AMD EPYC).", "r²SCAN+rVV10 relaxation in VASP, 6 runs (97 to 100 atoms): 222 to 685 s each on 16 vCPUs (AMD EPYC, Intel Xeon).", "r²SCAN response to a field in VASP, 4 runs (97 to 100 atoms): 669 to 1,585 s each on 16 vCPUs (AMD EPYC, Intel Xeon).", "r²SCAN+rVV10 force constants in VASP, 4 runs (97 to 100 atoms): 601 to 710 s each on 16 vCPUs (AMD EPYC, Intel Xeon).", "r²SCAN+rVV10 elastic constants in VASP, 6 runs (97 to 100 atoms): 646 to 1,254 s each on 16 vCPUs (AMD EPYC, Intel Xeon).", "HSE06 levels in VASP, 4 runs (97 to 100 atoms): 110 to 229 s each on 16 vCPUs (AMD EPYC, Intel Xeon).", "r²SCAN optical spectrum in VASP, 4 runs (97 to 100 atoms): 458 to 823 s each on 16 vCPUs (AMD EPYC)."]}